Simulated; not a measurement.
{"property": "cleavage", "host": "Re", "host_structure": "hcp", "plane": "(1 1 -2 0)", "series": ["The cleavage of hcp Re", "The cleavage of hcp crystals on (1 1 -2 0)"], "definition": "The work of separation is the energy to part the crystal at a cut, per unit area, and so is the sum of the two new faces' energies. The rigid one moves the two sides apart with no atom relaxed, and the traction is its slope with the opening. The cut is the one with the lowest relaxed work that was found in the plane's own cell, and the lowest work also counts any wider cell that was searched. Griffith's toughness is the stress intensity at which a sharp mode-I crack on this plane releases the lowest work, by anisotropic elasticity in plane strain. It is given as a range over the directions of the crack's front. It leaves out lattice trapping and plastic flow, so a ductile metal's real toughness is far higher. The z axis is the plane's normal, so a slab's upper face is (1 1 -2 0).", "method": "r²SCAN in VASP 6.6.1 (a patched build), on 24 atoms that are 16.5 Å thick, in a cell of 4.46 × 4.77 Å, with about 12.5 Å of vacuum once they're apart. The learned potential PET-MAD ranked 2 cuts of the plane's own cell, and searched the lowest for other forms, in 64 relaxations from shakes and bursts of heat. It searched 3 doubled cells likewise, for reconstructions and stepped cuts, in 259 more. r²SCAN then relaxed the starts that are listed, and every value and structure here is DFT's. No atom was added or removed, and a reconstruction of a longer period would be missed. Proposed forms in which a layer peels off, or a whole dense plane of a clean face slides onto other sites, were left out, since in a metastable crystal they begin another phase. The slab's middle, with 8 of its atoms, was held as in the crystal. The rest was relaxed on 64 k-points, and the energy is on 144 k-points, with Methfessel–Paxton smearing of 0.16 eV and, where its faces differ, a dipole correction. A relaxation had that only if the slab has a gap and its two vacuum levels differ by over 1 eV. The closed cell has the same points in the plane, and its cut was opened by lengthening its third vector, with fewer points along that as it opens, which can move the curve's tail by up to 3% of the work. All values are from plane waves to 600 eV and the PAW dataset Re_sv_GW (but Re_pv in PBEsol). Stresses were corrected for the basis's Pulay stress. Moments, parallel on each face, were tried on any d elements among the atoms that lose bonds. A magnetic state is given if it's over 4 meV lower, so where moments are just setting in, a traction can be too high by a few per cent of the peak. PBEsol, RPBE and r²SCAN+rVV10 repeated the key energies, and the traction at r²SCAN's peak, as single points on its structures, strained to their own lattices, but for r²SCAN+rVV10, which is on r²SCAN's. The other functionals had the starting moments of r²SCAN's magnetic states, and tried no others. Bader's charges are from critic2. Neighbours are listed out to 3.34 Å, or to 1.22 times the nearest one's distance if that is more, and gaps are those on the k-mesh. There is no spin–orbit coupling, zero-point motion or temperature.", "known_errors": "The main method missed its check against published measurements, most of them taken from abstracts or at second hand: Griffith's toughness was off by 64% (1.3 MPa√m) at the median of 12 measured planes of metallic crystals, and too low in 9, as plastic flow adds to the real one, and the order was right in 60% of the pairs whose measurements differ by over 30%. The plane of lowest toughness was one that is seen to cleave most readily in 36 of 47 crystals. In a sample of planes, a finer k-mesh or a thicker slab moved the work by under 1%, but by 3% where a face reconstructs deeply. Single points in a second code, our DFT code, on the same structures gave most works within 2%, and all within about 4%. With dispersion a slab still attracts its images: twice the vacuum raised such functionals' works by up to 0.013 J/m², which is 3% of a layered crystal's. A harder search of the wider cells was then added wherever a wider form competes, except in metallic elements, but such a plane may have a still lower one. The traction is that of the cut of the lowest rigid work, and on the learned potential another cut's peak is over 10% lower in 4% of planes.", "doubts": ["Some of these results are doubtful; see the notes after them."], "rigid_work_of_separation_J_per_m2": {"r2SCAN": 7.76, "PBEsol": 8.04, "RPBE": 6.85, "r2SCAN+rVV10": 8.59}, "relaxed_work_of_separation_J_per_m2": {"r2SCAN": 6.62, "PBEsol": 7.03, "RPBE": 5.85, "r2SCAN+rVV10": 7.45}, "agreement_on_the_lowest_work": "The methods span 1.6 J/m², or 24% of their mean size.", "peak_traction_GPa": {"r2SCAN": 45.0, "PBEsol": 46.6, "RPBE": 41.1, "r2SCAN+rVV10": 47.2}, "agreement_on_the_traction": "The methods span 6.1 GPa, or 14% of their mean size.", "opening_at_the_peak_r2SCAN_ang": 0.6, "Griffith_toughness_r2SCAN_MPa_sqrt_m": [1.82, 1.86], "stiffness_along_the_normal_r2SCAN_GPa": 644, "cut": {"bonds_broken_in_the_cell": "4 Re–Re of 2.74 Å, 8 Re–Re of 2.76 Å", "outermost_atoms": "2 Re on both faces", "gap_between_its_atomic_planes_ang": 1.38, "bonds_broken_per_nm2": 56.3, "rigid_work_per_broken_bond_r2SCAN_eV": 0.86}, "perfect_crystal_r2SCAN": {"space_group": "P6_3/mmc (194)", "conventional_cell_to_which_the_indices_refer": {"a_ang": 2.756, "c_ang": 4.462, "gamma": 120.0}, "atoms": [{"element": "Re", "neighbours_ang": "6 Re at 2.740, 6 Re at 2.756", "bader_charge_e": 0.0}]}, "rigid_opening_r2SCAN": {"columns": ["opening_ang", "energy_J_per_m2", "traction_GPa"], "rows": ["0 | 0.0 | 0.0", "0.15 | 0.208 | 25.0", "0.3 | 0.688 | 37.6", "0.45 | 1.303 | 43.5", "0.6 | 1.972 | 45.0", "0.8 | 2.844 | 41.4", "1.05 | 3.799 | 35.2", "1.4 | 4.904 | 28.0", "1.9 | 6.069 | 18.9", "2.6 | 7.024 | 9.27", "3.6 | 7.572 | 2.78", "apart | 7.764 | –"]}, "starts_on_the_coarser_mesh_r2SCAN": [{"start": "the rigid cut", "work_J_per_m2": 6.62, "ended": "as the one given"}, {"start": "the rigid cut", "cut": {"bonds_broken_in_the_cell": "6 Re–Re of 2.74 Å, 8 Re–Re of 2.76 Å", "outermost_atoms": "1 Re on both faces", "shape": "it shares one atomic plane's atoms between the sides"}, "work_J_per_m2": 7.98}, {"start": "a shake of the best", "work_J_per_m2": 6.62}], "relaxed_slab_r2SCAN": {"work_function_eV": 4.53, "outermost_atoms_of_either_face": [{"element": "Re", "depth_ang": 0.0, "moved_outwards_ang": -0.15, "moved_sideways_ang": 0.11, "neighbours_ang": "1 Re at 2.523, 1 Re at 2.584, 2 Re at 2.623, 2 Re at 2.654, 1 Re at 2.776", "bader_charge_e": -0.09}, {"element": "Re", "depth_ang": 1.15, "moved_outwards_ang": 0.08, "moved_sideways_ang": 0.03, "neighbours_ang": "1 Re at 2.523, 2 Re at 2.654, 1 Re at 2.747, 2 Re at 2.762, 3 Re at 2.779, 2 Re at 2.822", "bader_charge_e": 0.0}], "structure": {"cell_ang": [[4.462, 0.0, 0.0], [0.0, 4.774, 0.0], [0.0, 0.0, 27.7]], "atoms_ang": ["Re -1.115 3.077 6.397", "Re -3.346 1.697 6.397", "Re -1.115 5.605 7.544", "Re -3.346 3.944 7.544", "Re -1.115 7.948 8.979", "Re -3.346 6.375 8.979", "Re -1.115 10.335 10.366", "Re -3.346 8.762 10.366", "Re -1.115 12.731 11.763", "Re -3.346 11.140 11.763", "Re -1.115 15.119 13.141", "Re -3.346 13.527 13.141", "Re -1.115 17.506 14.519", "Re -3.346 15.914 14.519", "Re -1.115 19.893 15.898", "Re -3.346 18.301 15.898", "Re -1.115 22.271 17.295", "Re -3.346 20.697 17.295", "Re -1.115 24.658 18.682", "Re -3.346 23.085 18.682", "Re -1.115 27.089 20.116", "Re -3.346 25.428 20.116", "Re -1.115 29.335 21.264", "Re -3.346 27.956 21.264"]}}, "notes_on_the_results": {"doubts": ["In r²SCAN this structure is unstable, or nearly so, even with no load: its lowest phonon is 0.86i THz at q = (0.667, -0.333, 0.5), and its stiffness's least eigenvalue 165 GPa. So the values are those of a crystal that may distort only as far as its cell and symmetry allow.", "The real crystal is stable. "]}, "run_times": ["r²SCAN relaxation of the crystal, in VASP (2 atoms): 520 s on 16 vCPUs (Intel Xeon).", "a search of cuts and their faces on the learned potential PET-MAD (24 atoms): 164 s on 16 vCPUs (Intel Xeon).", "r²SCAN relaxation of a slab, in VASP, 2 runs (24 atoms): 1,968 to 3,260 s each on 32 vCPUs (AMD EPYC).", "r²SCAN trial of moments, in VASP (24 atoms): 3,996 s on 32 vCPUs (AMD EPYC).", "r²SCAN relaxation of a slab, from a shake, in VASP (24 atoms): 4,182 s on 32 vCPUs (Intel Xeon).", "r²SCAN single point of a slab, in VASP, 4 runs (24 atoms): 688 to 9,161 s each on 32 vCPUs (AMD EPYC, Intel Xeon).", "r²SCAN single point of the closed cell, in VASP (24 atoms): 1,138 s on 32 vCPUs (AMD EPYC).", "r²SCAN single point of a partly opened cut, in VASP, 10 runs (24 atoms): 1,092 to 2,194 s each on 32 vCPUs (AMD EPYC, Intel Xeon).", "PBEsol relaxation of the crystal, in VASP (2 atoms): 60 s on 16 vCPUs (AMD EPYC).", "PBEsol single point of the closed cell, in VASP (24 atoms): 341 s on 32 vCPUs (AMD EPYC).", "PBEsol single point of a slab, in VASP, 2 runs (24 atoms): 608 to 866 s each on 32 vCPUs (AMD EPYC).", "PBEsol single point of a partly opened cut, in VASP (24 atoms): 1,645 s on 32 vCPUs (AMD EPYC).", "RPBE relaxation of the crystal, in VASP (2 atoms): 86 s on 16 vCPUs (AMD EPYC).", "RPBE single point of the closed cell, in VASP (24 atoms): 500 s on 32 vCPUs (AMD EPYC).", "RPBE single point of a slab, in VASP, 2 runs (24 atoms): 2,156 to 2,715 s each on 32 vCPUs (AMD EPYC, Intel Xeon).", "RPBE single point of a partly opened cut, in VASP (24 atoms): 826 s on 32 vCPUs (AMD EPYC).", "r²SCAN+rVV10 single point of the closed cell, in VASP (24 atoms): 713 s on 32 vCPUs (AMD EPYC).", "r²SCAN+rVV10 single point of a slab, in VASP, 2 runs (24 atoms): 980 to 1,890 s each on 32 vCPUs (AMD EPYC).", "r²SCAN+rVV10 single point of a partly opened cut, in VASP (24 atoms): 2,110 s on 32 vCPUs (Intel Xeon).", "a search of faces in a wider cell on the learned potential PET-MAD, 3 runs (48 atoms): 427 to 514 s each on 16 vCPUs (AMD EPYC).", "r²SCAN phonons and stiffness of the unstrained crystal, in VASP (36 atoms): 6,871 s on 32 vCPUs (AMD EPYC)."]}